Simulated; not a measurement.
{"material": "amorphous Fe₈₃P₁₇", "nominal_atomic_percent": {"Fe": 83.0, "P": 17.0}, "how_its_cells_were_made": "The learned potential PET-OMat-S 1.0 cooled 4 melts of about 100 atoms (starting temperature 1300 to 1600 K) at 15 to 18 K/ps, with its pressure corrected to DFT's, to 45% of their starting temperature, and then to 300 K in a few ps. VASP, in r²SCAN at one k-point, with collinear spin from a ferromagnetic start, then relaxed each glass's atoms and volume at 0 K. So fast a quench leaves more disorder than a real glass has, and the composition may really crystallise or unmix.", "cell": "Number 1 of 4. One cell's values scatter about the glass's.", "atoms_in_the_cell": {"Fe": 86, "P": 18}, "structure": {"method": "A learned potential's quench, relaxed in r²SCAN by VASP.", "cubic_cell_side_angstrom": 10.713, "positions_angstrom": {"Fe": [[4.39, 5.09, 1.03], [9.06, 4.12, 7.87], [3.1, 8.84, 8.23], [4.11, 8.24, 6.1], [10.4, 0.93, 5.62], [8.58, 0.76, 1.24], [10.05, 6.96, 4.76], [9.02, 10.62, 7.69], [4.41, 0.04, 6.92], [6.7, 1.86, 2.36], [6.57, 4.21, 1.5], [10.49, 2.06, 8.03], [10.6, 1.16, 2.59], [10.06, 8.65, 9.06], [3.42, 5.3, 9.45], [1.49, 6.99, 9.34], [1.95, 1.66, 6.62], [9.22, 10.02, 3.43], [9.34, 6.23, 9.43], [1.37, 7.14, 3.02], [4.65, 0.6, 2.76], [2.9, 3.39, 0.13], [10.21, 9.11, 6.08], [2.61, 3.54, 7.96], [0.74, 4.55, 9.21], [0.02, 7.2, 0.56], [8.95, 3.41, 2.06], [1.07, 5.37, 4.85], [10.46, 5.36, 2.71], [7.57, 10.19, 9.66], [5.39, 5.41, 3.6], [6.84, 10.38, 3.58], [0.78, 10.53, 7.97], [3.12, 8.85, 3.73], [7.99, 8.24, 4.71], [0.16, 9.65, 1.34], [8.83, 8.77, 0.47], [6.27, 1.42, 5.24], [2.12, 9.98, 6.0], [6.21, 8.33, 0.2], [5.87, 8.58, 8.29], [6.09, 6.08, 10.08], [7.28, 5.81, 7.99], [2.25, 10.5, 2.24], [0.85, 3.43, 1.4], [8.3, 6.23, 1.05], [8.62, 1.71, 3.96], [2.54, 2.2, 2.71], [5.07, 4.76, 7.76], [3.59, 1.2, 4.81], [3.39, 6.38, 4.56], [1.95, 5.74, 0.75], [4.65, 2.59, 6.61], [8.41, 2.15, 6.56], [6.06, 6.76, 5.96], [0.45, 3.12, 3.96], [7.96, 4.08, 10.16], [6.73, 3.12, 8.1], [3.84, 7.61, 10.31], [9.64, 7.78, 2.63], [6.86, 4.17, 5.83], [4.93, 3.06, 3.93], [2.57, 4.69, 2.85], [1.61, 1.91, 9.46], [4.4, 2.11, 8.96], [3.8, 7.04, 2.21], [6.46, 1.77, 10.46], [6.52, 0.68, 7.8], [10.49, 6.25, 7.15], [0.49, 3.79, 6.56], [8.32, 8.07, 7.16], [0.71, 9.42, 3.9], [7.82, 5.97, 3.47], [6.43, 9.43, 6.12], [9.32, 4.29, 4.97], [9.9, 2.57, 10.58], [10.13, 0.21, 10.01], [2.34, 5.83, 7.07], [5.51, 7.92, 3.9], [2.65, 3.54, 5.12], [4.24, 9.38, 1.3], [2.05, 9.87, 10.28], [1.61, 7.65, 5.49], [4.9, 10.27, 9.69], [7.33, 8.43, 2.33], [3.56, 1.02, 0.4]], "P": [[8.4, 1.73, 9.04], [8.28, 10.61, 5.49], [1.16, 1.16, 0.74], [1.03, 8.27, 7.55], [4.56, 2.75, 1.68], [5.45, 3.92, 9.92], [2.96, 0.41, 8.55], [7.75, 7.78, 9.37], [6.34, 10.44, 1.13], [6.08, 6.58, 1.75], [10.08, 4.86, 0.44], [7.29, 3.63, 3.69], [4.54, 4.72, 5.61], [8.29, 6.1, 5.94], [4.39, 6.9, 8.06], [4.8, 10.05, 4.73], [1.48, 0.88, 4.28], [2.12, 8.19, 1.1]]}}, "density": {"method": "The volume that VASP's r²SCAN gave after the learned potential's quench.", "known_error": "Against 31 measured amorphous metals it was 3% high on average, and its root-mean-square error in a change was 9%.", "g_per_cm3": 7.24}}